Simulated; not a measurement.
{"series": "A metal's adatom takes a ligand from the terrace and desorbs (the metal and its face: Nb on Nb(110); the element that it takes: Br; the atoms of that element that it already has: 2; its other ligands, which are O atoms: 0)", "what_changes": "the atoms of that element on the cell's terrace", "about": "These values are gathered from the members' own records, and the series may have further members that aren't given here. A pair of members is compared in the methods that have both. The methods disagree on it if two put it in opposite orders, each by more than any stated margin, and it's otherwise too close to tell if one is within that margin. Signs are counted likewise. A percentage is null where the mean size is within the margin. Agreement between methods doesn't show that they're right.", "quantities": [{"quantity": "the barrier to the ligand's uptake, from the lowest earlier minimum, in eV", "methods_and_checks": ["Plane-wave PAW DFT on slabs in the DFT code, with no zero-point terms. A learned potential proposed the structures, r²SCAN+rVV10 converged them, and any other method is a single point on those. This sort of step hasn't been checked against measurements. In a related check of 14 measured bonds of H, O, Cl and I atoms to metals, r²SCAN+rVV10 overbound by a mean 12% (28% in the four with a halogen), where RPBE erred by 5%. RPBE has no dispersion term, so can put a state that dispersion binds, as it does a large adsorbed molecule, far too high. The methods' agreement is therefore also counted without it. Each member's path starts from just one arrangement. So a difference of several tenths of an eV, or as much as a barrier itself, may only reflect the side from which the ligand comes, or a missed path."], "members": [{"member": "1", "note": "Its own record lists a doubt. One of its adsorbed product's ligands still sits in a hollow of the terrace. The barrier's saddle is that of the approach across the terrace, with the new bond's atoms still 4.5 Å apart. The new bond forms over another saddle than the barrier's, which r²SCAN+rVV10 puts at +0.47 eV from the surface before the step.", "r²SCAN+rVV10": 0.52, "rev-vdW-DF2": 0.43, "RPBE": 0.47}, {"member": "4", "note": "Its own record lists a doubt. It counts from a form of the surface 0.11 eV below the prepared one. One of its adsorbed product's ligands still sits in a hollow of the terrace.", "rev-vdW-DF2": 0.37, "RPBE": 0.35}]}, {"quantity": "the reaction energy of the ligand's uptake, to the lowest adsorbed product found, in eV", "methods_and_checks": ["Plane-wave PAW DFT on slabs in the DFT code, with no zero-point terms. A learned potential proposed the structures, r²SCAN+rVV10 converged them, and any other method is a single point on those. This sort of step hasn't been checked against measurements. In a related check of 14 measured bonds of H, O, Cl and I atoms to metals, r²SCAN+rVV10 overbound by a mean 12% (28% in the four with a halogen), where RPBE erred by 5%. RPBE has no dispersion term, so can put a state that dispersion binds, as it does a large adsorbed molecule, far too high. The methods' agreement is therefore also counted without it."], "members": [{"member": "1", "note": "Its own record lists a doubt. One of its adsorbed product's ligands still sits in a hollow of the terrace.", "r²SCAN+rVV10": 0.41}, {"member": "4", "note": "Its own record lists a doubt. It counts from a form of the surface 0.11 eV below the prepared one. One of its adsorbed product's ligands still sits in a hollow of the terrace.", "r²SCAN+rVV10": 0.29, "rev-vdW-DF2": 0.23}]}, {"quantity": "the desorption energy of the lowest adsorbed product found, in eV", "methods_and_checks": ["Plane-wave PAW DFT on slabs in the DFT code, with no zero-point terms. A learned potential proposed the structures, r²SCAN+rVV10 converged them, and any other method is a single point on those. This sort of step hasn't been checked against measurements. In a related check of 14 measured bonds of H, O, Cl and I atoms to metals, r²SCAN+rVV10 overbound by a mean 12% (28% in the four with a halogen), where RPBE erred by 5%. RPBE has no dispersion term, so can put a state that dispersion binds, as it does a large adsorbed molecule, far too high. The methods' agreement is therefore also counted without it."], "members": [{"member": "1", "note": "Its own record lists a doubt. One of its adsorbed product's ligands still sits in a hollow of the terrace.", "r²SCAN+rVV10": 6.11, "rev-vdW-DF2": 5.74, "RPBE": 3.81}, {"member": "4", "note": "Its own record lists a doubt. One of its adsorbed product's ligands still sits in a hollow of the terrace.", "r²SCAN+rVV10": 5.75, "rev-vdW-DF2": 5.45, "RPBE": 3.33}], "agreement": {"margin": 0.03, "all methods but RPBE": {"on_each_member's_sign": {"agree": 2, "disagree": 0}, "on_each_pair's_order": {"agree": 1, "disagree": 0}}, "all methods": {"on_each_member's_sign": {"agree": 2, "disagree": 0}, "on_each_pair's_order": {"agree": 1, "disagree": 0}}, "rev-vdW-DF2 against r²SCAN+rVV10": {"on_each_member's_sign": {"agree": 2, "disagree": 0}, "on_each_pair's_order": {"agree": 1, "disagree": 0}, "mean_difference": -0.335, "mean_absolute_difference_as_percent_of_the_mean_size": 5.6, "mean_absolute_difference_in_changes_between_members_as_percent_of_their_mean_size": 19.4}, "RPBE against r²SCAN+rVV10": {"on_each_member's_sign": {"agree": 2, "disagree": 0}, "on_each_pair's_order": {"agree": 1, "disagree": 0}, "mean_difference": -2.36, "mean_absolute_difference_as_percent_of_the_mean_size": 39.8, "mean_absolute_difference_in_changes_between_members_as_percent_of_their_mean_size": 33.3}}}, {"quantity": "the reaction energy, to the product in the gas, in eV", "methods_and_checks": ["Plane-wave PAW DFT on slabs in the DFT code, with no zero-point terms. A learned potential proposed the structures, r²SCAN+rVV10 converged them, and any other method is a single point on those. This sort of step hasn't been checked against measurements. In a related check of 14 measured bonds of H, O, Cl and I atoms to metals, r²SCAN+rVV10 overbound by a mean 12% (28% in the four with a halogen), where RPBE erred by 5%. RPBE has no dispersion term, so can put a state that dispersion binds, as it does a large adsorbed molecule, far too high. The methods' agreement is therefore also counted without it."], "members": [{"member": "1", "note": "Its own record lists a doubt. One of its adsorbed product's ligands still sits in a hollow of the terrace.", "r²SCAN+rVV10": 6.51, "rev-vdW-DF2": 6.12, "RPBE": 4.25}, {"member": "4", "note": "Its own record lists a doubt. It counts from a form of the surface 0.11 eV below the prepared one. One of its adsorbed product's ligands still sits in a hollow of the terrace.", "r²SCAN+rVV10": 6.04, "rev-vdW-DF2": 5.69, "RPBE": 3.61}], "agreement": {"margin": 0.03, "all methods but RPBE": {"on_each_member's_sign": {"agree": 2, "disagree": 0}, "on_each_pair's_order": {"agree": 1, "disagree": 0}}, "all methods": {"on_each_member's_sign": {"agree": 2, "disagree": 0}, "on_each_pair's_order": {"agree": 1, "disagree": 0}}, "rev-vdW-DF2 against r²SCAN+rVV10": {"on_each_member's_sign": {"agree": 2, "disagree": 0}, "on_each_pair's_order": {"agree": 1, "disagree": 0}, "mean_difference": -0.37, "mean_absolute_difference_as_percent_of_the_mean_size": 5.9, "mean_absolute_difference_in_changes_between_members_as_percent_of_their_mean_size": 8.5}, "RPBE against r²SCAN+rVV10": {"on_each_member's_sign": {"agree": 2, "disagree": 0}, "on_each_pair's_order": {"agree": 1, "disagree": 0}, "mean_difference": -2.34, "mean_absolute_difference_as_percent_of_the_mean_size": 37.4, "mean_absolute_difference_in_changes_between_members_as_percent_of_their_mean_size": 36.2}}}]}